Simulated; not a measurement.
{"formula": "RbH2I3", "space_group": "P-1", "property": "one free layer's structure and bands, and the energy to peel it off the crystal", "method": {"name": "r²SCAN+rVV10, with HSE06 for the gap that is marked so", "program": "dft", "known_error": "In our tests its exfoliation energies lay within the wide scatter of measurements for three crystals and 35% under the one measurement for a fourth, the gaps of 11 monolayers were on average a fifth narrower than tunnelling spectra give on a substrate (which itself narrows them), and the ionisation energies of three dichalcogenides were within 0.15 eV of the usual values on a substrate, so that with the narrow gaps their affinities came out 0.4 to 0.6 eV too large, while wide-gap BN's ionisation energy was 1.5 eV too small. Those tests were all without HSE06."}, "notes": ["Energies are for each Å² that the layer has in the crystal.", "The layers touch through hydrogen atoms and may be held by hydrogen bonds, which hold none of the crystals in our tests.", "Here k is in the reciprocal vectors of the layer's cell.", "The layer's other figures leave out spin–orbit coupling.", "The shortest contact between the crystal's layers is H–I.", "The layer was relaxed with about 14 Å of vacuum between its images, keeping its symmetry, and wasn't tested for distortions or unstable vibrations. Its cell is converged to about 0.3% by its stress, with any steps made between relaxations in fixed cells.", "The space group and the ground state are the bulk crystal's, as are the sizes of the errors in the later notes, though their warnings about the method hold for the layer too.", "The remaining notes are on the crystal's structure and ground state.", "The crystal's structure is within 0.1 Å of space group C2/m.", "The gap of a halide in r²SCAN+rVV10 is typically 25 to 35% too narrow, by our tests.", "With spin–orbit coupling a gap in r²SCAN+rVV10 is usually too narrow, so it needn't be nearer the real one than the gap without."], "caution": "Some of these results are doubtful; see the notes after them.", "values": {"exfoliation_energy_meV_per_Å2": null, "exfoliation_energy_without_relaxing_the_layer_meV_per_Å2": 18.3, "layer_band_gap_eV": null, "layer_spacing_in_the_crystal_Å": 10.55, "shortest_contact_between_layers_Å": 2.43}, "structure": {"free_layer": {"layer_group_in_its_standard_setting": "p-1", "cell": {"a": 4.86, "b": 7.979, "gamma": 101.02}, "columns": ["element", "x", "y", "height_Å"], "atoms": [["Rb", 0.7606, 0.7701, -1.718], ["Rb", 0.2394, 0.2299, 1.718], ["H", 0.2432, 0.9226, -5.238], ["H", 0.987, 0.3836, -2.47], ["H", 0.013, 0.6164, 2.47], ["H", 0.7568, 0.0774, 5.238], ["I", 0.3841, 0.0391, -3.991], ["I", 0.169, 0.5151, -3.704], ["I", 0.742, 0.236, -0.944], ["I", 0.258, 0.764, 0.944], ["I", 0.831, 0.4849, 3.704], ["I", 0.6159, 0.9609, 3.991]], "relaxed_in": "r²SCAN+rVV10"}, "bulk_crystal": {"cell": {"a": 5.132, "b": 8.384, "c": 10.8, "alpha": 101.71, "beta": 90.06, "gamma": 107.71}, "sites": [["Rb", "2i", 0.1199, 0.2348, 0.3042], ["H", "2i", 0.3415, 0.6817, -0.018], ["H", "2i", 0.4065, 0.8121, 0.3075], ["I", "2i", 0.2641, 0.5312, 0.8485], ["I", "2i", 0.3497, 0.7049, 0.4489], ["I", "2i", 0.5373, 0.0807, 0.8352]], "relaxed_in": "r²SCAN+rVV10", "starting_structure": "a calculated one from the Alexandria database"}}, "ground_state": {"method": "r²SCAN+rVV10", "program": "dft", "energy_above_hull_meV_per_atom": 55, "magnetic_order": "none"}, "notes_on_the_results": {"notes": ["As the free layer relaxes it breaks or forms bonds (I–Rb goes from 5.44 to 4.31 Å), so it's no longer the crystal's layer. So the relaxed layer's figures are unreliable, and none is given as a value. Its structure is given as its runs left it.", "The layer changes its shape when it's freed, with atoms moving by up to 0.8 Å.", "The layer's gap comes out indirect, with its valence top at a point near k = (0, 0.1) and its conduction bottom at Γ, but by under 0.1 eV, too little for the method to settle.", "In HSE06, by the DFT code, at the same positions and without spin–orbit coupling, the layer's gap is 4.74 eV, direct or nearly so. The crystal's gap in HSE06 is 4.68 eV.", "In the DFT code's r²SCAN+rVV10, the layer's gap is 4.12 eV with spin–orbit coupling and 4.34 eV without.", "The remaining notes are on the crystal's structure and ground state.", "The crystal's relaxation moved far from the starting structure."]}, "run_times": {"this_property": ["r²SCAN+rVV10 single point, 18 runs (12 atoms, 45 k-points): 4 to 13 s each on 16 vCPUs, summing to 2.0 min.", "r²SCAN+rVV10 single point, 3 runs (12 atoms, cell with vacuum): from 10 s (15 k-points) to 30 s (12 k-points) on 4 vCPUs, summing to 69 s.", "r²SCAN+rVV10 relaxation in a fixed cell, 14 runs (12 atoms): from 6 s (15 k-points, cell with vacuum, 5 steps) to 31 s (15 k-points, cell with vacuum, 14 steps) on 16 vCPUs, summing to 3.8 min.", "r²SCAN+rVV10 single point with band energies, 6 runs (12 atoms, 15 k-points, cell with vacuum): from 5 s (bands at 30 k-points) to 26 s (bands at 62 k-points) on 16 vCPUs, summing to 66 s.", "HSE06 single point with band energies (12 atoms, 8 k-points, bands at 2 k-points, cell with vacuum): 20 s on 32 vCPUs (Intel Xeon).", "HSE06 single point with band energies (12 atoms, 16 k-points, bands at 2 k-points): 9 s on 16 vCPUs (AMD EPYC).", "r²SCAN+rVV10+SOC single point with band energies, 2 runs (12 atoms, 12 k-points, cell with vacuum): 15 s (bands at 16 k-points) and 26 s (with a search for the band edges over many further k-points) on 16 vCPUs.", "Together these used 2.3 vCPU-hours."]}}